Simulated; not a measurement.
{"what": "Modifying a surface, as before an etch: added HF, on α-cristobalite SiO₂(101) with 4.9 single silanols per nm²", "coverage": "2 HF molecules in the cell, which is 1.2 per nm², or 1/2 for each (1×1) cell of the unreconstructed face", "series": "The coverage changes, through 1, 2, 4, 6 and 8 in the cell.", "method": "Plane-wave PAW DFT in our DFT code, with a smooth cutoff centred on 570 eV, a Γ-centred 2×2 mesh, a dipole correction, and Gaussian smearing of 0.02 eV, extrapolated to zero. Slabs and gases were relaxed in r²SCAN+rVV10. RPBE, rev-vdW-DF2 and HSE06 are single points on the r²SCAN+rVV10 structures and lattice, and of those only rev-vdW-DF2 has dispersion. The cell keeps the untreated lattice, so a modified layer can be strained. Energies have no zero-point, thermal or spin–orbit terms, and none is a barrier. Each slab's energy had a search for lower electronic states, spin-polarised ones included (a lighter one in HSE06). Each gas is the lowest of a few shapes, in each functional's own lowest spin, which needn't be the measured ground state.", "starting_surface": "H₁₆O₆₄Si₃₂, over 163.2 Å². The slab was cut from the bulk crystal, with two sheets of tetrahedra. Its lowest layers are held at the bulk's places, and their cut bonds are capped with H. Its top was annealed with the learned potential PET-MAD-S 1.6, and r²SCAN+rVV10 then chose among several forms.", "search": "Basin hopping with short anneals, on the learned potentials PET-MAD-XS and PET-MAD-S (1.6), which have no spin, tried 3,779 structures, with the added atoms on the surface, in its bonds and beneath it. The lowest structures with other added elements were also tried here, first on a learned potential. The surface's own atoms could move, but none was added or lost. A structure didn't count if a molecule had come off (but for a hydride that hydrogen bonds hold), if two like added atoms had bonded, if one lay among the held atoms, or if it stood over 6 Å above the starting top. DFT calculated 16 of them and relaxed 12, with PET-MAD-S choosing the optimiser's steps. The lowest in this cell needn't be the real surface's form, nor one that it can reach.", "known_errors": "This surface's values haven't been checked against measurements. On elemental metals, r²SCAN+rVV10 overbound 14 measured adatoms by a mean 12% of their bonds (0.41 eV), and RPBE erred by 5%. Against nine measured enthalpies of reactions among main-group gases, the bare electronic energies were off by a mean 2% (0.16 eV) in r²SCAN+rVV10, 8% in RPBE, 5% in rev-vdW-DF2 and 2% in HSE06. Against four of tungsten's fluorides, which also lack spin–orbit coupling, r²SCAN+rVV10 overbound by a mean 7% (0.9 eV). Removal energies haven't been checked against measurements, and aren't etch rates. They can jump by several eV between coverages, with how well the hole heals. Of about 1,600 whose remaining atoms another calculation also reached, a fifth were over 10% lower with the rest in its lowest known form. RPBE's removal energies can be far below the others'. In one test each on Si, TiN and HfO₂, relaxing the slabs in RPBE at its own volume raised them by 1, 5 and 19% (up to 0.65 eV), which closed under a fifth of that difference. A second search, twice as hard and from another seed, ended over 0.05 eV a cell above or below the first in 3 of 78 plain overlayers, and in 33 of 76 rebuilt layers. Those 33 differed by a median 3% of the mean reaction energy (0.04 eV), and four by over 10%. On the same structures and one k-point, VASP differed from our DFT code by a mean 0.7% in both 173 reaction energies (0.01 eV) and 100 removal energies (0.03 eV).", "lowest_structure_in_r²SCAN+rVV10": "The added atoms lie on the surface, and break none of its back bonds. Still whole: 0 of the 2 HF. Formed, and still on the surface: 2 H₂O.", "reaction_energies_eV (negative is downhill)": [{"reaction": "HF(g) → HF(surface, split or whole)", "mean_from_the_starting_surface": {"r²SCAN+rVV10": -1.06, "RPBE": -0.8, "rev-vdW-DF2": -0.97, "HSE06": -0.96}, "methods_on_its_sign": "they agree", "mean_from_1_to_2_in_the_cell": {"r²SCAN+rVV10": -1.07, "RPBE": -0.8, "rev-vdW-DF2": -0.99, "HSE06": -0.97}}], "taking_off_an_atom": {"about": "The energy to take one atom of the surface into the gas, alone or with ligands from within 5 Å. PET-MAD-S ranked up to 12 unlike atoms that have enough within that reach, mostly with only their own and the nearest others, and DFT relaxed what the easiest of those left behind. That had no further search, so each value is an upper bound on its reaction's energy in this cell. A lone atom was taken from a modified site. Bonds and moves are net changes, since a like atom can drop into the hole. Only these products were tried.", "from_this_surface": [{"leaves_as": "H₂O(g)", "its_unpaired_electrons_in_r²SCAN+rVV10": 0, "energy_eV": {"r²SCAN+rVV10": 0.72, "RPBE": 0.38, "rev-vdW-DF2": 0.67, "HSE06": 0.58}, "methods_on_the_sign": "they agree", "its_ligands": "It had 2 of its 2 ligands already.", "atoms_tried": 12, "largest_move_of_the_rest_Å": 0.21}]}, "the_modified_layer": {"about": "All in r²SCAN+rVV10, as means over each group. For the surface's own atoms, two numbers are the values before and after the modification. Bonds are judged by distance. A back bond joins two of the starting surface's atoms, other than H and terminal groups, and counts as broken once it's 25% longer or another atom has gone into it. ICOHP (more negative for a stronger covalent bond, and not a bond energy) and the bond order ICOBI come from our DFT code's own, still provisional projection, and compare only between bonds of the same elements. Bader's charges are left out where their basins are in doubt. Löwdin's depend on the projection, and show only trends.", "added_atoms": [{"atoms": "2 F, bonded to 1 Si", "height_over_those_Å": 1.51, "Bader_charge_e": -0.87, "Löwdin_charge_e": -0.48, "F–Si": {"length_Å": 1.586, "ICOHP_eV": -8.84, "ICOBI": 0.65}}, {"atoms": "2 H, bonded to 1 O", "height_over_those_Å": -0.31, "Bader_charge_e": 0.62, "Löwdin_charge_e": 0.42, "H–O": {"length_Å": 0.971, "ICOHP_eV": -9.36, "ICOBI": 0.77}}], "lowest_and_highest_added_atom_over_the_starting_top_Å": [-0.49, 0.84], "mean_distance_to_the_nearest_like_added_atom_Å": {"F": 4.87, "H": 4.89}, "the_surface's_atoms": [{"atoms": "2 lifted O, bonded to 1 H of the added atoms", "rise_Å": 1.63, "Bader_charge_e": [-1.46, -1.19], "change_of_Löwdin_charge_e": 0.09}, {"atoms": "2 Si, bonded to 1 F of the added atoms", "rise_Å": -0.05, "Bader_charge_e": [3.35, 3.37], "change_of_Löwdin_charge_e": 0.07, "back_bonds_an_atom": {"before": 3.0, "kept": 3.0}, "kept_back_bonds": {"to": "O", "length_Å": [1.617, 1.605], "ICOHP_eV": [-9.0, -9.24], "ICOBI": [0.752, 0.78]}}], "broken_back_bonds_in_the_cell": 0, "held_by_hydrogen_bonds_alone": {"H₂O": 2}}, "levels_eV": {"about": "The edges are the highest filled and lowest empty levels on the mesh, from the vacuum over the top face. The whole slab's are often states of its untreated back. They are a thin slab's, which may be surface states, and aren't the bulk's ionisation energy or electron affinity.", "edges": {"r²SCAN+rVV10": {"before": {"whole_slab": [-8.3, -1.58]}, "after": {"whole_slab": [-8.13, -1.78]}}, "HSE06": {"before": {"whole_slab": [-9.16, -1.4]}, "after": {"whole_slab": [-9.12, -1.58]}}}, "rise_of_the_vacuum_level_over_the_held_atoms'_potential": {"r²SCAN+rVV10": 0.31, "RPBE": 0.3, "rev-vdW-DF2": 0.3, "HSE06": 0.32}}, "other_structures": {"others_that_r²SCAN+rVV10_relaxed_to_within_0.01_to_0.2_eV_a_cell": 3, "some_with_other_sites_or_bonds (which needn't be the next lowest)": [{"r²SCAN+rVV10_energy_above_this_one_eV_a_cell": 0.35, "added_atoms": "1 F bonded to 1 H; 1 F bonded to 1 Si; 1 H bonded to 1 F; 1 H bonded to 1 O. Broken bonds of the surface's own: 0."}, {"r²SCAN+rVV10_energy_above_this_one_eV_a_cell": 0.5, "added_atoms": "2 H bonded to 1 O; 1 F bonded to 1 Si; 1 F bonded to 1 Si, with at least one of those over 0.6 Å above it. Broken bonds of the surface's own: 0."}]}, "structure": {"about": "Relaxed in r²SCAN+rVV10, in Cartesian Å, and without its 52 deepest atoms.", "cell": [[12.857, 0.0, 0.0], [-2.052, 12.692, 0.0], [0.0, 0.0, 28.0]], "added": ["H 10.81 6.39 11.16", "H 7.09 9.55 11.15", "F 4.94 7.83 9.84", "F 8.67 4.70 9.84"], "others": ["O 9.95 6.70 11.47", "O 6.22 9.85 11.46", "H 5.67 9.06 11.38", "H 9.37 5.94 11.31", "H 9.14 7.97 10.75", "H 5.34 11.02 10.70", "H -0.46 4.36 10.39", "H 3.41 1.11 10.37", "O 8.55 8.63 10.31", "O -0.57 5.31 10.26", "O 4.71 11.64 10.24", "H 0.69 1.75 10.19", "O 3.02 1.97 10.18", "H 2.50 11.26 10.15", "O 1.60 11.28 9.81", "O -0.20 1.80 9.80", "O 10.19 10.12 8.86", "O 8.44 0.54 8.85", "O 1.03 6.87 8.83", "Si 8.88 9.18 8.83", "O 4.69 3.62 8.82", "Si 5.09 12.26 8.82", "Si -0.27 5.92 8.78", "Si 3.39 2.66 8.75", "O 7.59 10.04 8.38", "O 11.30 6.81 8.38", "O 5.84 0.44 8.37", "O 2.10 3.56 8.37", "Si 1.37 10.59 8.35", "Si 12.48 1.10 8.34", "Si 4.98 7.34 8.34", "Si 8.67 4.20 8.33", "O 5.84 5.98 8.29", "O 9.58 2.88 8.25", "O 2.18 9.20 8.25", "O -1.54 12.45 8.23", "O 10.94 0.71 8.07", "O -0.18 10.27 8.06", "O 7.17 3.80 7.92", "Si 9.46 1.31 7.87", "O 3.48 6.99 7.87", "Si -1.65 10.88 7.86", "Si 5.68 4.43 7.84", "Si 2.01 7.65 7.82", "O 9.07 7.99 7.73", "O 5.31 11.11 7.69", "O -0.11 4.74 7.68", "O 3.59 1.52 7.62", "O 5.65 8.49 7.44", "O 9.27 5.37 7.42", "Si 6.37 9.94 7.34", "Si 10.06 6.79 7.34", "Si 0.91 3.56 7.27", "Si 4.68 0.37 7.26", "O 0.13 2.15 7.20", "O 1.92 11.61 7.20", "O 10.64 10.66 6.35", "O 8.94 1.13 6.35", "O 5.13 4.30 6.33", "O 1.41 7.49 6.33"]}, "beyond_DFT": {"method": "The RPA is exact exchange and the random-phase approximation's correlation on PBEsol's orbitals, in our DFT code, as single points without spin on the r²SCAN+rVV10 structures, and rSE adds renormalised single excitations. The slabs have one shifted k-point, or 2×2 where that needed a large correction, and 10 Å or more of vacuum, and the response a cutoff of 200 eV, with our DFT code's own corrections for the mesh and that cutoff. A 2×2 mesh moved three such energies by at most 2%, and six with large corrections by 1 to 22% (about 0.02 eV at most). 400 eV moved three on Si(100) by about 1%. These values haven't been checked against measurements.", "k_mesh": "1×1", "reaction": "HF(g) → HF(surface, split or whole)", "mean_from_the_starting_surface_eV": {"RPA": -0.93, "RPA+rSE": -1.02}}, "run_times": ["r²SCAN+rVV10 relaxation of the starting surface in our DFT code, with other functionals' single points (112 atoms): 327 s on 16 vCPUs (AMD EPYC).", "r²SCAN+rVV10 relaxations of a gas in our DFT code, with other functionals' single points, 2 runs (2 to 3 atoms): 800 to 1,851 s each on 8 vCPUs (AMD EPYC).", "r²SCAN+rVV10 relaxations with the treatment undone, in our DFT code (112 atoms): 93 s on 16 vCPUs (AMD EPYC).", "HSE06 single points in our DFT code, from r²SCAN+rVV10's states (112 atoms): 36 s on one H100.", "basin hopping on the learned potentials PET-MAD-XS and PET-MAD-S (1.6), 2 runs (116 atoms): 1,188 to 1,530 s each on 16 vCPUs (AMD EPYC).", "r²SCAN+rVV10 relaxations of a coverage's candidates in our DFT code, with other functionals' single points (116 atoms): 2,516 s on 16 vCPUs (Intel Xeon).", "relaxations with a learned potential, and not DFT (116 atoms): 1 s on one shared H100.", "r²SCAN+rVV10 relaxations of the surfaces that products leave behind, in our DFT code, with other functionals' single points (113 atoms): 703 s on 16 vCPUs (AMD EPYC).", "HSE06 single points in our DFT code, from r²SCAN+rVV10's states (116 atoms): 46 s on one H200.", "the RPA on PBEsol's orbitals, in our DFT code, 3 runs (2 to 116 atoms): 10 to 69 s each on one H200."]}